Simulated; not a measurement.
{"formula": "MgNi2Sn", "space_group": "Fm-3m", "property": "electron–phonon coupling and superconductivity", "method": {"name": "Harmonic phonons and their coupling to the electrons by linear response in PBEsol, with spin–orbit coupling, and then the isotropic Eliashberg equations, with an assumed μ* of 0.13, the conventional value (arXiv:cond-mat/9604124), which we take at the phonons' root mean square energy", "program": "dft", "known_error": "In our tests on 11 heavy superconductors it gave 0.4 to 3.4 times the measured transition temperatures, and typically 0.8 times."}, "notes": ["The mesh of phonons stands for a supercell 13 Å wide. The electrons' smearing of 0.4 eV, with which the phonons were calculated, can hide a weak charge-density wave. For the sums over the Fermi surface, the phonons and their coupling were interpolated onto a much denser mesh.", "A transition temperature of zero means that none was found down to 0.1 K.", "It's in PBEsol since we don't run r²SCAN's linear response with spin–orbit coupling."], "caution": "Some of these results are doubtful; see the notes after them.", "values": {"electron_phonon_coupling_lambda": 0.31, "lambda_by_the_element_that_moves": {"Mg": 0.02, "Ni": 0.2, "Sn": 0.09}, "three_lowest_branches_share_of_lambda_percent": 54, "most_strongly_coupled_share_of_the_zone_that_gives_half_of_lambda_percent": 39, "superconducting_temperature_K": 0.0, "superconducting_temperature_at_other_mu_star_K": {"0.10": 0, "0.16": 0}, "superconducting_temperature_anisotropic_K": 0.0, "sommerfeld_coefficient_with_phonon_enhancement_mJ_per_K2_per_mol_of_formula_units": 6.0, "states_of_both_spins_at_fermi_level_per_eV_per_atom": 0.48, "plasma_energy_eV": 6.4, "root_mean_square_fermi_speed_1e6_m_per_s": 0.68, "coupling_weighted_logarithmic_mean_phonon_energy_meV": 13, "coupling_weighted_root_mean_square_phonon_energy_meV": 16, "lambda_times_mean_square_phonon_energy_meV2": 76, "phonon_energy_below_which_half_of_lambda_lies_meV": 13, "highest_phonon_energy_meV": 37}, "structure": {"cell": {"a": 6.11}, "sites": [["Mg", "4a", 0, 0, 0], ["Ni", "8c", 0.25, 0.25, 0.25], ["Sn", "4b", 0.5, 0.5, 0.5]], "relaxed_in": "r²SCAN", "starting_structure": "a measured one from the Crystallography Open Database"}, "ground_state": {"method": "r²SCAN", "program": "dft", "energy_above_hull_meV_per_atom": 14, "magnetic_order": "none"}, "notes_on_the_results": {"notes": ["The values aren't for the structure given, but for the one to which it relaxes again in PBEsol without spin–orbit coupling, where its volume is 0.9% smaller.", "With an eighth of the points on the mesh for the Fermi surface, λ comes out 1% higher. The full mesh's density of states is within 3% of the converged one. The phonons' own mesh wasn't refined. The phonons were calculated directly at none of the wavevectors that would double the primitive cell, so an instability there could be missed."]}, "run_times": {"this_property": ["PBEsol single point (4 atoms, 6×6×6 k-mesh): 4 s on 4 vCPUs (AMD EPYC).", "PBEsol relaxation, 2 runs (4 atoms): 6 s (9×9×9 k-mesh, 5 steps) and 13 s (16×16×16 k-mesh, 4 steps) on 4 vCPUs (AMD EPYC).", "PBEsol+SOC DFPT electron–phonon coupling with its ground state, Boltzmann resistivity and Eliashberg equations (4 atoms, 9×9×9 k-mesh, 3×3×3 q-mesh, 22×22×22 fine k- and q-mesh): 6.8 min on 60 vCPUs (AMD EPYC).", "Together these used 6.8 vCPU-hours."]}}